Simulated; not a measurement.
{"formula": "FrK2Br3", "space_group": "P-3m1", "property": "refractive index and optical absorption", "method": {"name": "r²SCAN+rVV10 by independent particles, moved to HSE06's gap, without excitons, local fields, phonons or spin–orbit coupling", "program": "dft", "known_error": "In our tests on 54 crystals with direct gaps over 1.2 eV, it missed the refractive index measured below the gap by 3% on average, while Abbe numbers were about a quarter too high, and absorption near the edge was often only half the measured."}, "notes": ["The onsets rest on HSE06's gap, which is too narrow in such halides, and leave out excitons, which lower a real edge and so take back part of that error. In our tests on five, that gap lay from 1.5 eV under the measured edge of absorption to 0.3 above it.", "The remaining notes are on the crystal's structure and ground state.", "Rough estimates, from structures that learned potentials relaxed, put some other structures of this formula higher, and DFT didn't calculate them.", "Nearly all the compounds of Fr from which the hull is built are copies of like elements' compounds, so a missing competing phase is likelier than usual.", "The gap of a halide in r²SCAN+rVV10 is typically 25 to 35% too narrow, by our tests.", "With spin–orbit coupling a gap in r²SCAN+rVV10 is usually too narrow, so it needn't be nearer the real one than the gap without."], "caution": "Some of these results are doubtful; see the notes after them.", "structure": {"cell": {"a": 4.764, "c": 12.02}, "sites": [["Fr", "1a", 0, 0, 0], ["K", "2d", "1/3", "2/3", 0.3485], ["Br", "1b", 0, 0, 0.5], ["Br", "2d", "1/3", "2/3", 0.8023]], "relaxed_in": "r²SCAN+rVV10", "starting_structure": "a guess, made by putting other elements into another crystal's structure, with its cell estimated from like compounds, by learned potentials and a fit to DFT's volumes"}, "values": {"refractive_index_at_long_wavelengths": 1.64, "electronic_permittivity": 2.69, "refractive_index_at_589_nm": 1.66, "refractive_index_at_589_nm_by_polarisation": {"across c": 1.66, "along c": 1.67}, "birefringence_at_long_wavelengths": 0.007, "birefringence_at_589_nm": 0.008, "abbe_number": 38, "onset_of_direct_absorption_at_1_per_μm_eV": 5.27, "onset_above_band_gap_eV": 0.05, "onset_of_direct_absorption_at_10_per_μm_eV": 6.29, "direct_absorption_at_589_nm_per_μm": 0, "efficiency_of_an_ideal_solar_cell_0.5_μm_thick_by_direct_absorption_percent": 0.0}, "ground_state": {"method": "r²SCAN+rVV10", "program": "dft", "energy_above_hull_meV_per_atom": 29, "magnetic_order": "none"}, "notes_on_the_results": {"notes": ["Every transition is moved up by 0.66 eV, which makes the least direct gap 5.22 eV, as in HSE06. That is also its band gap.", "The transition across r²SCAN+rVV10's least direct gap, at Γ, is allowed: its Kane energy 2|p|²/m is 2.43 eV, as a mean over polarisations (0.00 across c and 7.3 along c). Another strong transition lies only 0.06 eV higher, and isn't counted.", "The polarisations' onsets lie close together: their spread, from where one reaches 1 per μm to where all do, is 0.06 eV.", "Up to 12 eV, the mean ε₂, smoothed by 0.1 eV, has peaks of 4.1 at 8.3 eV and 4.0 at 10.1 eV.", "Spin–orbit coupling, which is left out, narrows the least direct gap by 0.18 eV, and may move the onsets by as much."]}, "run_times": {"this_property": ["HSE06 single point with band energies (6 atoms, 36 k-points, bands at 3 k-points): 15 s on 16 vCPUs (Intel Xeon).", "r²SCAN+rVV10 single point with independent-particle optics, 2 runs (6 atoms, 72 k-points): 27 s (1 k-point for the optics, 22 empty bands) and 5.0 min (40 empty bands, k·p interpolation between the k-points) on 4 vCPUs (Intel Xeon).", "Together these used 26 vCPU-minutes."]}}